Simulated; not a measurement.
{"formula": "YCuBi2", "space_group": "P4/nmm", "property": "plasma frequency and Fermi velocity", "method": {"name": "r²SCAN+rVV10", "program": "The DFT code and BoltzTraP2 26.3.1", "known_error": "In our tests on 28 metals, its plasma frequencies missed the measured ones by 13% in the median and were mostly too high, most of all in the magnets Fe and FeSn, at 1.7 and 2.6 times the measured."}, "notes": ["BoltzTraP2 interpolated the bands from 1680 irreducible k-points. The sums over the Fermi surface are at 300 K, without spin–orbit coupling. The plasma frequency is Drude's, unscreened. All electrons are taken to have one mean free path λ, which isn't calculated. Correlations that make electrons heavier are left out."], "values": {"plasma_frequency_eV": 5.21, "rms_fermi_velocity_1e5_m_per_s": 9.85, "resistivity_times_mean_free_path_1e-16_ohm_m2": 19.5, "lowest_plasma_frequency_eV": 3.06, "highest_plasma_frequency_eV": 6.0, "resistivity_times_mean_free_path_along_best_axis_1e-16_ohm_m2": 15.5, "resistivity_times_mean_free_path_along_worst_axis_1e-16_ohm_m2": 39.9}, "structure": {"origin_choice": 2, "cell": {"a": 4.482, "c": 9.66}, "sites": [["Y", "2c", 0.25, 0.25, 0.2387], ["Cu", "2a", 0.75, 0.25, 0], ["Bi", "2b", 0.75, 0.25, 0.5], ["Bi", "2c", 0.25, 0.25, 0.8371]], "relaxed_in": "r²SCAN+rVV10", "starting_structure": "a calculated one from the Open Quantum Materials Database"}, "ground_state": {"method": "r²SCAN+rVV10", "program": "dft", "energy_above_hull_meV_per_atom": 77, "magnetic_order": "none"}, "notes_on_the_results": {"notes": ["The plasma frequency is 6.00 eV in the ab plane and 3.06 along c, with a root mean square of 5.21. On their own k-mesh, these sums have 0.26 states per eV and atom at the Fermi level.", "The resistivity times λ is 15.5 × 10⁻¹⁶ Ω m² in the ab plane and 39.9 along c, with a harmonic mean of 19.5."]}, "run_times": {"this_property": ["r²SCAN+rVV10 single point with band energies (8 atoms, 216 k-points, bands at 50 k-points): 13 s on 4 vCPUs (AMD EPYC).", "r²SCAN+rVV10 single point with band energies, 8 runs (8 atoms, 216 k-points): from 6 s (bands at 126 k-points) to 58 s (bands at 1,680 k-points) on 16 vCPUs, summing to 2.6 min.", "BoltzTraP2, band interpolation and Boltzmann transport, 5 runs (8 atoms, 5 bands): from 6 s (50 irreducible k-points) to 23 s (1,680 irreducible k-points) on 4 vCPUs (AMD EPYC), summing to 58 s.", "Together these used 46 vCPU-minutes."]}}